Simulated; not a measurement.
{"material": "amorphous SiO₂/largely crystalline HfO₂ with an oxide layer of 75% Rb and 25% Mg", "family": "dipole layers between amorphous silica and largely crystalline hafnia", "design": {"dopant": "Rb", "codopant": "Mg", "share": 25}, "added_cations_1e14_per_cm2": {"Mg": 1.81, "Rb": 5.44}, "method": "Learned potentials made this structure. NEP89 quenched the two films, and PET-MAD relaxed them, and then, with every mass set to 25 u, melted the middle of the stack at 5000 K, held it at 3200 K for 4.5 ps, cooled it to 1400 K in 9 ps and then to 100 K, and relaxed it. r²SCAN at 500 eV (PAW, Γ point, dipole correction) then relaxed it for up to 12 steps, towards 0.12 eV/Å. Atoms tagged 0 stayed where the potentials put them, and those tagged 2 moved as one body. The undoped stacks' and crystalline oxides' values were calculated beforehand in the DFT code, with the same PAW files. A threshold shift is the vacuum step of a blank, which is the same stack with a layer of HfO₂, less this stack's.", "check_against_measurements": "This method missed its check: for six elements, differences between mean shifts were 0.32 V off, where 0.25 was allowed and predicting no change gives 0.44. That supports a large change's direction, and not its size. The other quantities are unchecked. No measured shift was compared for Rb.", "limits": "There is no silicon channel, gate metal or fixed charge, and the layer was put at the interface by hand. The potentials have no explicit long-range electrostatics. PET-MAD's energies favour large dipoles more than r²SCAN's do, so it probably exaggerates differences between layers. The slab's free faces can set its gap. The melt's height is fixed by an assumed volume for each oxide, which the added thickness mostly repeats.", "note": "This is one small glass. Its step scatters from glass to glass by 0.6 to 1.2 V, depending on the layer, so only the mean of many is a prediction. A state's shares are as the DFT code divides it among the atoms, and another division would give other shares.", "zero_of_the_shifts": "The blank only adds HfO₂ to HfO₂, which should shift nothing, yet its vacuum step lies 0.26 ± 0.05 V from that of the stack with no layer, for an unknown cause. So the zero of these shifts is unsure by about that much, and those from the blank were mostly more negative than the measured ones.", "threshold_shift_of_all_cells_V": {"mean": -1.719, "standard_error": 0.12, "cells": 122, "mean_from_the_stack_with_no_layer": -1.463}, "r2SCAN": {"vacuum_step_hafnia_less_silica_eV": 3.32, "slab_gap_eV": 0.4, "highest_filled_state_shares": {"Si": 0.0, "O": 0.92, "Hf": 0.06, "Rb": 0.02, "Mg": 0.0}, "lowest_empty_state_shares": {"Si": 0.26, "O": 0.72, "Hf": 0.0, "Rb": 0.02, "Mg": 0.0}, "threshold_shift_V": -4.716, "largest_force_left_eV_per_angstrom": 0.082, "dopants": {"Mg": {"effective_coordination_number": 3.45, "oxygen_bond_angstrom": 1.925, "share_of_its_oxygens_on_Si": 0.0, "share_of_its_oxygens_on_Hf": 0.83}, "Rb": {"effective_coordination_number": 3.9, "oxygen_bond_angstrom": 2.776, "share_of_its_oxygens_on_Si": 0.06, "share_of_its_oxygens_on_Hf": 0.89}}, "Si_O_Si_bridges": 48, "oxygens_on_one_Si": 0, "O_O_bonds": 0}, "structure_from_the_learned_potentials": {"cell_angstrom": [10.5, 10.5, 29.0], "elements": "Si O O Si O O O O O O O O O O Si O O O O Si O Si O Si O O O Si O O Si O Si Si O O O O O Si O O Si Si Si Si Si O O O O O O Si Si O O O Si Si Si Si O O O O O O Si Si O O O O Hf O O Hf Hf O O Hf O O O O O Hf Hf O O Hf Hf O O Hf O O O O O Hf O O O Hf Hf Hf O O Hf O O O Hf O O O O O O O O Hf O Hf Hf Hf Hf O O O O O O O O Hf Hf Hf Hf O O O O O Rb Rb Mg Mg Rb O O Rb Rb O Rb", "tags": "1001111100110100100000001010110110011001000101000001100100111100111110012212212222211111122211212111212122211212122211221122112121112212122211111111111111111", "positions_angstrom": [[5.38, 5.225, 9.834], [6.033, 1.217, 6.258], [3.886, 8.082, 8.574], [3.216, 4.339, 11.726], [1.311, 1.139, 11.949], [0.19, 6.65, 11.717], [10.281, 0.413, 9.782], [7.565, 2.202, 11.19], [4.447, 2.524, 7.984], [1.002, 2.716, 5.221], [3.357, 2.854, 12.396], [9.246, 4.371, 11.588], [8.086, 0.843, 7.944], [1.29, 7.857, 9.585], [3.244, 1.565, 8.514], [6.092, 9.52, 7.79], [1.592, 4.488, 11.619], [9.304, 9.105, 7.993], [6.905, 5.936, 5.986], [1.547, 9.244, 5.825], [5.449, 5.414, 8.237], [9.769, 4.477, 8.454], [0.288, 3.91, 7.353], [2.596, 6.413, 5.948], [6.512, 0.03, 12.336], [10.462, 9.365, 5.546], [7.921, 10.129, 10.199], [6.982, 0.121, 6.96], [3.85, 5.582, 12.616], [4.056, 4.38, 10.326], [2.14, 1.703, 5.836], [6.777, 4.587, 10.438], [4.193, 7.04, 11.902], [4.805, 9.402, 8.761], [7.857, 9.764, 5.892], [8.853, 3.371, 9.227], [2.712, 7.635, 11.639], [8.753, 5.523, 7.763], [1.642, 5.239, 5.35], [2.87, 1.487, 11.637], [5.622, 3.816, 6.085], [9.032, 7.354, 5.929], [8.516, 5.862, 6.199], [7.778, 0.616, 11.493], [4.952, 2.414, 6.434], [0.1, 0.214, 11.388], [9.152, 8.893, 6.357], [4.192, 6.049, 5.928], [2.104, 0.169, 5.284], [2.278, 7.878, 5.243], [9.487, 4.816, 5.338], [2.903, 1.8, 10.064], [0.519, 9.182, 11.714], [5.515, 5.344, 6.601], [2.284, 7.912, 8.325], [5.21, 9.54, 10.312], [2.138, 6.531, 7.503], [2.01, 1.713, 7.472], [8.956, 10.379, 8.938], [1.186, 7.826, 11.17], [0.166, 5.112, 11.161], [8.083, 3.631, 10.624], [3.814, 0.082, 8.352], [1.738, 9.137, 7.428], [0.175, 5.205, 9.569], [9.232, 0.51, 12.236], [5.18, 6.644, 10.657], [3.833, 0.286, 12.168], [5.112, 9.809, 11.89], [0.465, 4.179, 5.763], [3.65, 2.209, 5.486], [4.941, 8.327, 12.601], [7.305, 10.127, 23.713], [2.057, 3.116, 23.73], [7.264, 8.369, 19.636], [2.058, 10.12, 23.718], [4.501, 6.613, 23.779], [2.28, 8.38, 19.657], [5.93, 3.116, 22.238], [9.745, 3.12, 23.776], [7.305, 3.123, 23.706], [0.685, 10.121, 22.246], [9.746, 6.623, 23.77], [9.705, 9.912, 16.53], [7.378, 8.105, 14.868], [0.743, 8.377, 18.298], [3.582, 3.109, 19.89], [5.006, 3.127, 18.027], [7.455, 5.033, 19.62], [2.057, 6.623, 23.728], [4.501, 3.111, 23.774], [0.687, 3.122, 22.255], [2.4, 4.785, 19.65], [9.99, 3.144, 16.086], [10.07, 4.871, 21.961], [4.769, 10.171, 18.132], [2.094, 8.368, 21.766], [0.902, 10.196, 20.153], [6.108, 10.1, 20.106], [3.721, 4.794, 18.027], [7.342, 8.37, 21.761], [10.288, 6.411, 18.336], [10.068, 8.372, 21.955], [0.901, 6.54, 20.153], [2.096, 4.873, 21.773], [8.6, 8.371, 23.343], [3.349, 1.363, 23.351], [7.453, 1.214, 19.62], [4.741, 9.963, 16.162], [7.343, 4.878, 21.757], [2.396, 1.446, 19.633], [4.5, 10.113, 23.777], [8.587, 6.888, 19.361], [9.746, 10.121, 23.769], [8.596, 1.371, 23.34], [7.34, 1.372, 21.755], [1.112, 1.349, 17.989], [6.121, 6.643, 20.126], [10.069, 1.374, 21.956], [4.814, 1.364, 21.955], [3.602, 8.391, 18.101], [6.255, 5.004, 18.083], [4.819, 4.867, 21.964], [3.349, 8.363, 23.352], [6.593, 3.126, 20.003], [4.742, 6.579, 18.135], [8.597, 4.871, 23.343], [10.259, 10.324, 18.348], [5.931, 10.117, 22.244], [0.98, 3.119, 20.091], [6.267, 1.254, 18.071], [3.724, 1.437, 17.991], [2.093, 1.376, 21.767], [4.817, 8.365, 21.961], [9.848, 6.779, 16.481], [7.307, 6.622, 23.722], [9.083, 1.683, 18.59], [0.688, 6.622, 22.252], [5.936, 6.617, 22.249], [3.352, 4.864, 23.357], [10.41, 3.116, 17.903], [6.237, 8.352, 17.925], [4.606, 6.772, 16.186], [3.388, 6.594, 19.784], [3.395, 10.159, 19.792], [9.093, 4.556, 18.602], [3.109, 1.445, 15.401], [7.901, 7.472, 12.483], [5.75, 8.318, 15.852], [8.886, 8.314, 15.947], [2.72, 4.867, 15.586], [5.083, 3.147, 16.152], [8.59, 9.869, 19.433], [2.093, 8.481, 15.937], [7.735, 1.254, 15.729], [1.126, 4.872, 18.003], [7.689, 4.974, 15.769]]}, "structure_after_r2SCAN": {"cell_angstrom": [10.5, 10.5, 29.0], "elements": "Si O O Si O O O O O O O O O O Si O O O O Si O Si O Si O O O Si O O Si O Si Si O O O O O Si O O Si Si Si Si Si O O O O O O Si Si O O O Si Si Si Si O O O O O O Si Si O O O O Hf O O Hf Hf O O Hf O O O O O Hf Hf O O Hf Hf O O Hf O O O O O Hf O O O Hf Hf Hf O O Hf O O O Hf O O O O O O O O Hf O Hf Hf Hf Hf O O O O O O O O Hf Hf Hf Hf O O O O O Rb Rb Mg Mg Rb O O Rb Rb O Rb", "tags": "1001111100110100100000001010110110011001000101000001100100111100111110012212212222211111122211212111212122211212122211221122112121112212122211111111111111111", "positions_angstrom": [[5.39, 5.211, 9.851], [6.033, 1.217, 6.258], [3.886, 8.082, 8.574], [3.233, 4.316, 11.724], [1.297, 1.156, 11.925], [0.215, 6.631, 11.713], [10.279, 0.391, 9.789], [7.578, 2.186, 11.17], [4.447, 2.524, 7.984], [1.002, 2.716, 5.221], [3.379, 2.834, 12.378], [9.268, 4.344, 11.556], [8.086, 0.843, 7.944], [1.322, 7.861, 9.597], [3.244, 1.565, 8.514], [6.092, 9.52, 7.79], [1.617, 4.462, 11.554], [9.304, 9.105, 7.993], [6.905, 5.936, 5.986], [1.547, 9.244, 5.825], [5.449, 5.414, 8.237], [9.769, 4.477, 8.454], [0.288, 3.91, 7.353], [2.596, 6.413, 5.948], [6.484, 0.05, 12.319], [10.462, 9.365, 5.546], [7.905, 10.129, 10.193], [6.982, 0.121, 6.96], [3.869, 5.555, 12.602], [4.077, 4.348, 10.312], [2.14, 1.703, 5.836], [6.797, 4.57, 10.401], [4.208, 7.021, 11.92], [4.805, 9.402, 8.761], [7.857, 9.764, 5.892], [8.858, 3.361, 9.198], [2.726, 7.62, 11.668], [8.753, 5.523, 7.763], [1.642, 5.239, 5.35], [2.86, 1.478, 11.64], [5.622, 3.816, 6.085], [9.032, 7.354, 5.929], [8.516, 5.862, 6.199], [7.77, 0.602, 11.511], [4.952, 2.414, 6.434], [0.098, 0.203, 11.414], [9.152, 8.893, 6.357], [4.192, 6.049, 5.928], [2.104, 0.169, 5.284], [2.278, 7.878, 5.243], [9.487, 4.816, 5.338], [2.891, 1.796, 10.049], [0.55, 9.18, 11.717], [5.515, 5.344, 6.601], [2.284, 7.912, 8.325], [5.215, 9.53, 10.301], [2.138, 6.531, 7.503], [2.01, 1.713, 7.472], [8.95, 10.378, 8.962], [1.206, 7.817, 11.197], [0.183, 5.099, 11.158], [8.1, 3.61, 10.617], [3.814, 0.082, 8.352], [1.738, 9.137, 7.428], [0.166, 5.222, 9.552], [9.223, 0.485, 12.232], [5.173, 6.629, 10.647], [3.802, 0.245, 12.111], [5.108, 9.793, 11.896], [0.465, 4.179, 5.763], [3.65, 2.209, 5.486], [4.963, 8.311, 12.588], [7.494, 10.147, 23.659], [2.246, 3.136, 23.676], [7.47, 8.39, 19.606], [2.247, 10.14, 23.664], [4.69, 6.633, 23.726], [2.463, 8.393, 19.611], [6.119, 3.136, 22.185], [9.934, 3.14, 23.722], [7.494, 3.143, 23.653], [0.874, 10.141, 22.193], [9.936, 6.643, 23.716], [9.929, 9.965, 16.448], [7.539, 8.335, 14.824], [0.935, 8.391, 18.227], [3.78, 3.138, 19.847], [5.221, 3.141, 18.031], [7.659, 5.058, 19.574], [2.246, 6.643, 23.675], [4.69, 3.13, 23.72], [0.876, 3.142, 22.202], [2.586, 4.813, 19.608], [10.217, 3.148, 16.02], [10.259, 4.89, 21.907], [4.963, 10.191, 18.125], [2.282, 8.388, 21.713], [1.096, 10.222, 20.075], [6.303, 10.116, 20.032], [3.938, 4.817, 17.999], [7.531, 8.39, 21.708], [10.478, 6.432, 18.277], [10.257, 8.392, 21.901], [1.09, 6.555, 20.073], [2.286, 4.893, 21.72], [8.789, 8.391, 23.29], [3.538, 1.383, 23.298], [7.657, 1.226, 19.573], [4.874, 10.0, 16.125], [7.532, 4.898, 21.704], [2.586, 1.468, 19.603], [4.689, 10.133, 23.723], [8.782, 6.908, 19.293], [9.935, 10.141, 23.716], [8.785, 1.391, 23.287], [7.529, 1.391, 21.701], [1.326, 1.374, 17.919], [6.31, 6.664, 20.04], [10.258, 1.394, 21.903], [5.003, 1.384, 21.901], [3.81, 8.396, 18.06], [6.474, 5.028, 18.022], [5.008, 4.887, 21.91], [3.538, 8.383, 23.298], [6.778, 3.144, 19.9], [4.956, 6.594, 18.123], [8.786, 4.89, 23.29], [10.466, 10.353, 18.291], [6.12, 10.136, 22.19], [1.169, 3.143, 20.002], [6.479, 1.258, 18.014], [3.938, 1.463, 17.987], [2.282, 1.395, 21.713], [5.006, 8.384, 21.908], [9.979, 6.8, 16.409], [7.496, 6.642, 23.669], [9.292, 1.708, 18.543], [0.877, 6.641, 22.198], [6.125, 6.637, 22.195], [3.541, 4.884, 23.303], [10.616, 3.138, 17.858], [6.472, 8.387, 17.86], [4.839, 6.785, 16.13], [3.591, 6.615, 19.744], [3.594, 10.171, 19.747], [9.289, 4.578, 18.532], [3.136, 1.449, 15.533], [7.94, 7.311, 12.67], [5.924, 8.384, 15.868], [9.018, 8.379, 15.996], [3.038, 4.84, 15.588], [5.273, 3.146, 16.131], [8.784, 9.883, 19.332], [2.299, 8.419, 15.879], [7.89, 1.256, 15.709], [1.329, 4.902, 17.924], [7.927, 4.92, 15.801]]}, "run_times": ["melt and quench of 2 cells with the learned potential PET-MAD, 64 runs (157 atoms): 2,213 to 6,063 s each on 4 vCPUs (AMD EPYC, Intel Xeon).", "r²SCAN relaxation, 122 runs (157 atoms): 121 to 1,077 s each on 16 vCPUs (AMD EPYC, Intel Xeon).", "HSE06 single point, 4 runs (157 atoms): 434 to 821 s each on 16 vCPUs (AMD EPYC, Intel Xeon)."]}